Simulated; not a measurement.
{"what": "The least recoil energy that knocks Cl off a surface, as in sputtering and in the ion step of plasma atomic layer etching", "surface": "chlorinated monoclinic HfO₂(-111), with 2.3 terminal Cl and 6.9 bridging Cl per nm²", "kick": "It's given to the Cl atom, along the outward normal.", "series": "Other records change the material, its ending, the modifier, its coverage, the kicked atoms or the angle.", "method": "Born–Oppenheimer molecular dynamics in plane-wave PAW DFT, with r²SCAN in VASP, a cutoff of 400 eV and no dipole correction. It has Γ alone, Gaussian smearing of 0.08 eV, whose free energy it follows, and the PAW files Cl, Hf_pv and O.", "search": "The kicked atoms are given one common velocity, and the rest start still, at 0 K. Velocity Verlet moves them on VASP's forces, with no thermostat and a time step that keeps each move under about 0.1 Å. As bonds stretch, the electrons are solved again from spin-polarised starts, and a lower state is taken. A trial near the threshold then goes back to about where that state became the lower. The energy that it still gains is added to the outward motion of the kicked atoms and their ligands. A trial ends once the leading atom has turned back, or has come clear, with whatever it carries, by 2.5 Å more than the covalent radii's sum and at least 4 Å, or by 0.8 Å less once it's over the whole slab and pulled by under 0.2 eV/Å. One that does neither in 1.6 ps or 700 steps, or that nears the slab's next image, counts as not leaving. One that is clear counts as leaving if it has energy to spare. That is its kinetic energy along the normal, less the binding that remains and the numerical drift of the total energy, of which a hot molecule, or one with atoms that weren't kicked, is charged only its rise's share. The binding comes from the slab and the fragment calculated apart, each neutral and as it stands. Kicks are tried until one that takes it off and one that doesn't lie within 6%. That assumes that a stronger kick never does less, which can fail where the atom runs into others or can take them with it. Where that seemed likely, a weaker kick was tried too.", "limits": "This is one site and one direction, and counts only the first flight. What leaves is taken to be neutral, and the electrons stay in their lowest state that was found. Their total spin is free to change, which a real flight may be too quick for, and would then cost more. There are no vibrations, which would spread the threshold, and no spin–orbit coupling, which would lower it for a heavy open-shell atom. It isn't the ion energy at which sputtering begins, since an ion passes on only part of its energy, and that has to be turned outwards.", "check_against_measurements": "Three thresholds in r²SCAN were checked against electron-beam damage. A threshold's largest part is the energy to free an atom, which was checked by 24 elements' cohesive energies, without zero-point or spin–orbit terms. In r²SCAN those are a mean of 0.36 eV (6%) off, and the differences between elements 0.51 eV (25%), of which 94% have the right sign. The three thresholds meet the marks that were set beforehand, and those differences miss theirs, of 20%. Neither check has a surface of this sort, so it's unchecked.", "slab": "Hf₃₆Cl₂₄O₆₀, over 131 Å². The slab was cut from the bulk crystal, with 3 trilayers, of which the lowest is held. Some of the top layer's O were each exchanged for two Cl, at places that were sought with the learned potential PET-MAD and ranked in r²SCAN+rVV10. Its back has the same ending, which is held too. Its Cl are crowded, as close as about 3 Å, so taking one off also releases strain. Its lattice is r²SCAN+rVV10's, from our DFT code. Its free atoms were relaxed in r²SCAN in VASP, to a largest force of 0.03 eV/Å.", "threshold_in_r²SCAN": {"eV": 5.84, "between_eV": [5.686, 5.999], "found": "where the spare energy vanishes, by interpolation", "the_Cl_leaves_just_above_it_as": "Cl", "ratio_to_the_frozen_removal_energy": 1.16}, "doubts": ["Some of these results are doubtful; see the notes after them."], "the_kicked_atoms": {"about": "In r²SCAN, before the kick. Bonds are judged by distance, up to 1.25 times the covalent radii's sum, but none is counted between a compound's cations, and only one for an H on a non-metal. Bader's charges scatter by about 0.1 e between like atoms.", "kicked_mass_Da": 35.5, "depth_of_the_Cl_under_the_highest_atom_Å": 0.47, "bonds_to_the_rest_Å": {"Cl–Hf": [2.55, 2.71, 3.28]}, "Bader_charges_e": {"the_kicked_Cl": -0.65, "mean_of_the_atoms_that_hold_it": {"Hf": 2.56}}, "the_slab's_gap_on_these_k_points_eV": 3.66}, "frozen_removal_energy": {"about": "The energy to take the kicked atoms far away with every atom frozen, theirs and the slab's, as single points on the r²SCAN structure. The slab and the free atoms are each neutral, and each the lowest that a few starting spins led to. The other methods start from r²SCAN's electronic states, and only rVV10 has long-range dispersion. Nothing relaxes, so it's more than a desorption energy.", "eV": {"r²SCAN": 5.04, "r²SCAN+rVV10": 5.24, "PBEsol": 5.19, "RPBE": 4.39, "HSE06": 4.91}, "the_methods": "agree that it costs energy", "spread_eV": 0.85, "spread_%_of_r²SCAN's": 16.9, "moments_in_r²SCAN_μB": {"free Cl": 1, "the slab that is left": 1.0}}, "trials_in_r²SCAN": [{"kick_eV": 5.686, "outcome": "Cl comes clear, but would fall back", "after_fs": 101, "steps_calculated": 42, "highest_rise_Å": 3.52, "kinetic_energy_along_the_normal_eV": 0.94, "binding_that_remains_eV": 1.03, "spare_eV": -0.15, "gained_by_changes_of_spin_state_eV": 0.03, "drift_of_the_total_energy_%_of_the_kick": 1.0}, {"kick_eV": 5.999, "outcome": "Cl leaves", "after_fs": 92, "steps_calculated": 40, "highest_rise_Å": 3.48, "kinetic_energy_along_the_normal_eV": 1.27, "binding_that_remains_eV": 1.06, "spare_eV": 0.15, "gained_by_changes_of_spin_state_eV": 0.03, "drift_of_the_total_energy_%_of_the_kick": 1.0}, {"kick_eV": 6.363, "outcome": "Cl leaves", "after_fs": 84, "steps_calculated": 39, "highest_rise_Å": 3.44, "kinetic_energy_along_the_normal_eV": 1.63, "binding_that_remains_eV": 1.09, "spare_eV": 0.49, "gained_by_changes_of_spin_state_eV": 0.03, "drift_of_the_total_energy_%_of_the_kick": 0.9}, {"kick_eV": 7.36, "outcome": "Cl leaves", "after_fs": 73, "steps_calculated": 39, "highest_rise_Å": 3.46, "kinetic_energy_along_the_normal_eV": 2.6, "binding_that_remains_eV": 1.1, "spare_eV": 1.45, "gained_by_changes_of_spin_state_eV": 0.03, "drift_of_the_total_energy_%_of_the_kick": 0.7}], "the_slowest_flight_that_left": {"about": "In r²SCAN, after the kick of 5.999 eV. The rise, the kinetic energy and the pull are along the normal, for the centre of mass of the kicked atoms with any ligands that hung on them, less any that have broken away. Their moment is that within the PAW spheres, which hold only part of it.", "columns": ["fs", "rise_Å", "kinetic_energy_eV", "the_cell's_potential_energy_eV", "pull_back_eV_per_Å", "moment_μB"], "rows": [[9.34, 0.52, 5.29, 0.7, 2.15, 0.0], [19.93, 1.06, 4.09, 1.83, 2.17, 0.0], [32.05, 1.59, 3.05, 2.76, 1.71, 0.0], [43.55, 2.03, 2.38, 3.32, 1.33, 0.0], [59.26, 2.55, 1.79, 3.9, 0.92, 0.0], [76.92, 3.07, 1.41, 4.24, 0.56, 0.0]], "hardest_pull_eV_per_Å": 2.3, "at_a_rise_of_Å": 0.79, "as_Cl_comes_clear": {"angle_from_the_normal_deg": 14, "kinetic_energy_of_its_sideways_motion_eV": 0.08, "kinetic_energy_of_the_slab_eV": 0.33, "largest_move_of_an_atom_of_the_slab_Å": 0.68}}, "least_energy_of_a_particle_that_could_give_the_kick": {"about": "By the kinematics of one elastic head-on collision, from the r²SCAN threshold. They hold only for one direct hit from behind the atom, as by an electron that has crossed a thin foil, and aren't thresholds for a plasma's ions.", "an_ion_eV": {"He": 16.0, "Ne": 6.32, "Ar": 5.86, "Kr": 6.99, "Xe": 8.72}, "an_electron_keV": 87.0}, "tests_of_the_method": {"The frozen removal energy in r²SCAN on a shifted 2×2 mesh": {"eV": 5.05, "difference_eV": 0.01, "difference_%": 0.2}}, "structure": {"about": "In Å, with atoms counted from 0.", "cell": [[11.87, 0.0, 0.0], [-4.945, 11.033, 0.0], [0.0, 0.0, 25.3]], "symbols": ["Cl", "Cl", "Cl", "Cl", "Cl", "Cl", "Cl", "Cl", "Cl", "Cl", "Cl", "Cl", "Hf", "Hf", "Hf", "O", "O", "O", "Hf", "Hf", "Hf", "O", "O", "O", "Hf", "Hf", "Hf", "O", "O", "O", "Hf", "Hf", "Hf", "O", "O", "O", "O", "O", "O", "O", "O", "O", "O", "O", "O", "O", "O", "O", "O", "O", "O", "Hf", "Hf", "Hf", "O", "O", "O", "Hf", "Hf", "Hf", "Hf", "Hf", "Hf", "O", "O", "O", "Hf", "Hf", "Hf", "O", "O", "O", "O", "O", "O", "O", "O", "O", "O", "O", "O", "O", "O", "O", "O", "O", "O", "Hf", "Hf", "Hf", "O", "O", "O", "Hf", "Hf", "Hf", "O", "O", "O", "Hf", "Hf", "Hf", "O", "O", "O", "Hf", "Hf", "Hf", "Cl", "Cl", "Cl", "Cl", "Cl", "Cl", "Cl", "Cl", "Cl", "Cl", "Cl", "Cl"], "positions": [[5.172, 9.465, 2.0], [4.512, 2.11, 2.0], [-1.092, 5.788, 2.001], [5.913, 6.187, 2.468], [-0.351, 2.509, 2.469], [0.31, 9.863, 2.469], [7.944, 3.608, 2.684], [-3.265, 10.963, 2.684], [2.34, 7.286, 2.684], [-3.322, 7.982, 2.99], [2.283, 4.305, 2.99], [7.888, 0.628, 2.99], [3.989, 6.012, 4.177], [9.594, 2.335, 4.177], [-1.616, 9.69, 4.177], [4.785, 4.146, 4.191], [10.39, 0.469, 4.192], [-0.821, 7.824, 4.192], [3.752, 2.41, 4.281], [4.412, 9.765, 4.281], [-1.853, 6.087, 4.281], [4.139, 0.48, 4.472], [4.799, 7.835, 4.473], [-1.466, 4.158, 4.473], [6.784, 7.429, 4.666], [0.519, 3.752, 4.666], [6.124, 0.074, 4.667], [2.44, 9.406, 4.759], [1.78, 2.051, 4.759], [8.045, 5.728, 4.76], [1.112, 7.775, 4.874], [6.717, 4.098, 4.874], [0.452, 0.42, 4.874], [0.29, 5.77, 5.122], [6.556, 9.447, 5.122], [5.896, 2.092, 5.122], [-0.585, 2.196, 5.509], [5.68, 5.873, 5.509], [0.076, 9.551, 5.509], [2.778, 6.569, 5.671], [8.383, 2.891, 5.671], [-2.828, 10.246, 5.671], [3.759, 2.913, 6.388], [4.419, 10.268, 6.388], [-1.846, 6.59, 6.388], [7.28, 7.544, 6.746], [1.015, 3.867, 6.746], [6.62, 0.189, 6.746], [0.235, 0.289, 6.978], [0.895, 7.644, 6.978], [6.5, 3.966, 6.978], [5.435, 2.033, 7.279], [6.095, 9.388, 7.279], [-0.17, 5.71, 7.279], [-1.411, 4.086, 7.462], [4.194, 0.408, 7.462], [4.854, 7.763, 7.463], [0.386, 9.67, 7.616], [5.991, 5.993, 7.616], [-0.275, 2.315, 7.616], [2.926, 7.151, 7.663], [8.531, 3.473, 7.663], [-2.679, 10.828, 7.663], [4.065, 5.369, 7.818], [-1.54, 9.046, 7.818], [9.67, 1.691, 7.818], [2.829, 3.737, 7.979], [8.434, 0.059, 7.979], [-2.776, 7.414, 7.979], [1.752, 1.819, 8.292], [8.017, 5.497, 8.292], [2.412, 9.174, 8.292], [-3.972, 9.262, 8.51], [1.633, 5.585, 8.51], [7.238, 1.907, 8.51], [4.501, 2.855, 8.872], [5.162, 10.21, 8.872], [-1.104, 6.532, 8.873], [0.526, 10.232, 9.638], [6.131, 6.555, 9.638], [-0.135, 2.877, 9.638], [-2.377, 10.934, 9.743], [8.834, 3.579, 9.744], [3.228, 7.256, 9.743], [-3.237, 7.356, 10.138], [2.368, 3.678, 10.138], [7.974, 0.001, 10.138], [2.203, 9.029, 10.4], [7.808, 5.352, 10.4], [1.543, 1.674, 10.4], [6.471, 3.735, 10.518], [0.866, 7.412, 10.519], [0.206, 0.057, 10.519], [-3.482, 9.379, 10.56], [2.123, 5.701, 10.559], [7.728, 2.024, 10.56], [4.098, 5.297, 10.821], [9.703, 1.619, 10.821], [-1.507, 8.975, 10.821], [4.493, 3.368, 10.985], [5.153, 10.723, 10.985], [-1.113, 7.045, 10.985], [3.465, 1.625, 11.084], [4.125, 8.98, 11.084], [-2.141, 5.302, 11.085], [-0.704, 10.792, 11.123], [4.901, 7.115, 11.123], [-1.364, 3.437, 11.123], [6.64, 8.822, 12.243], [0.375, 5.144, 12.243], [5.98, 1.467, 12.243], [0.315, 2.178, 12.59], [0.975, 9.534, 12.59], [6.58, 5.856, 12.59], [-2.61, 10.618, 12.807], [2.995, 6.941, 12.807], [8.6, 3.263, 12.808], [3.791, 3.652, 13.28], [-1.811, 7.33, 13.281], [4.452, 11.007, 13.28]], "held_atoms": [0, 1, 2, 3, 4, 5, 6, 7, 8, 9, 10, 11, 12, 13, 14, 15, 16, 17, 18, 19, 20, 21, 22, 23, 24, 25, 26, 27, 28, 29, 30, 31, 32, 33, 34, 35, 36, 37, 38, 39, 40, 41], "kicked_atoms": [114], "direction_of_the_kick": [0, 0, 1], "moves_of_over_0.2_Å_by_the_end_of_the_trial_at_5.999_eV": {"O 98": [-0.28, 0.19, 0.58], "O 102": [-0.13, -0.1, 0.27], "Cl 114": [0.44, 0.06, 3.48], "Cl 118": [0.03, -0.18, 0.09]}}, "notes_on_the_results": {"doubts": ["At 5.686 eV much binding remained where the trajectory stopped, 1.03 eV (18% of the kick). That usually means that the fragment still shares charge with the slab, which r²SCAN exaggerates. Any further loss to the slab is neglected.", "At 5.999 eV much binding remained where the trajectory stopped, 1.06 eV (18% of the kick). That usually means that the fragment still shares charge with the slab, which r²SCAN exaggerates. Any further loss to the slab is neglected."]}, "run_times": ["r²SCAN relaxation in VASP (120 atoms): 1,128 s on 32 vCPUs (AMD EPYC).", "single point in VASP (r²SCAN), 8 runs (119 to 120 atoms): 141 to 1,114 s each on 32 vCPUs (AMD EPYC, Intel Xeon).", "single points of a free atom or molecule in VASP, in several spin states (r²SCAN) (1 atoms): 31 s on 16 vCPUs (AMD EPYC).", "a leg of a r²SCAN trajectory in VASP, 9 runs (120 atoms): 2,211 to 4,935 s each on 32 vCPUs (AMD EPYC, Intel Xeon).", "single points in VASP (r²SCAN, r²SCAN+rVV10, PBEsol, RPBE), 2 runs (119 to 120 atoms): 327 to 492 s each on 32 vCPUs (AMD EPYC, Intel Xeon).", "single points of a free atom or molecule in VASP, in several spin states (r²SCAN, r²SCAN+rVV10, PBEsol, RPBE) (1 atoms): 41 s on 16 vCPUs (AMD EPYC).", "r²SCAN single point in VASP, with Bader's charges by critic2 (120 atoms): 164 s on 32 vCPUs (AMD EPYC).", "single points in VASP (r²SCAN, HSE06), 2 runs (119 to 120 atoms): 1,185 to 2,132 s each on 32 vCPUs (AMD EPYC, Intel Xeon).", "single points of a free atom or molecule in VASP, in several spin states (r²SCAN, HSE06) (1 atoms): 42 s on 16 vCPUs (Intel Xeon)."]}